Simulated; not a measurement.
{"formula": "Au3NbTe4", "space_group": "P-43m", "property": "Seebeck coefficient against doping and temperature", "of": {"carriers": "electrons"}, "method": {"name": "Boltzmann equation at a constant relaxation time, on r²SCAN's bands with spin–orbit coupling and without rVV10", "program": "The DFT code and BoltzTraP2 26.3.1", "known_error": "In our only tests with gaps over 1 eV in r²SCAN, on three oxides and TiCoSb, whose gaps reach 2.2 eV, it fell short of all 14 measured coefficients, typically by a third."}, "notes": ["BoltzTraP2 interpolated the bands from 126 k-points that symmetry leaves distinct, and misses further points near the edges by about 3 meV.", "Each mass is that of one parabolic band with as many electrons and the same conductivity or Seebeck coefficient. Those are of the electrons alone, and count the undoped crystal's own among them.", "While one sign of carrier conducts, the coefficient depends on how the relaxation time changes with energy, and not on its length. The second set of values has scattering in proportion to the density of states, which in doped crystals missed measurements by more, nearly always falling short, and sometimes had the wrong sign.", "Doping only moves the Fermi level in the static crystal's bands, which is crude at 10²¹ per cm³. Phonon drag and polarons are left out, and whether the crystal can be so doped or so heated isn't calculated.", "The remaining notes are on the crystal's structure and ground state.", "Without spin–orbit coupling, a narrow gap in r²SCAN+rVV10 of a compound of Sb, Te, Hg or Tl can be too wide as well as too narrow."], "caution": "Some of these results are doubtful; see the notes after them.", "structure": {"cell": {"a": 6.209}, "sites": [["Au", "3c", 0, 0.5, 0.5], ["Nb", "1b", 0.5, 0.5, 0.5], ["Te", "4e", 0.2462, 0.2462, 0.2462]], "relaxed_in": "r²SCAN+rVV10", "starting_structure": "a calculated one from the Alexandria database"}, "values": {"net_doping_per_cm3": [1e+18, 1e+19, 1e+20, 1e+21], "seebeck_coefficient_microvolt_per_K": {"300 K": [-701, -503, -308, -134], "600 K": [-773, -575, -377, -181], "900 K": [-335, -601, -411, -213]}, "seebeck_coefficient_with_scattering_by_density_of_states_microvolt_per_K": {"300 K": [-612, -414, -223, -74], "600 K": [-719, -525, -328, -146], "900 K": [558, -438, -379, -189]}, "conductivity_over_relaxation_time_1e18_per_ohm_m_s": {"300 K": [0.022, 0.22, 2.1, 18], "600 K": [0.015, 0.15, 1.5, 13], "900 K": [0.017, 0.11, 1.1, 10]}, "undoped_seebeck_coefficient_microvolt_per_K": {"600 K": 582, "900 K": 425}, "undoped_seebeck_coefficient_with_scattering_by_density_of_states_microvolt_per_K": {"600 K": 898, "900 K": 593}, "undoped_conductivity_over_relaxation_time_1e18_per_ohm_m_s": {"600 K": 0.00033, "900 K": 0.02}, "undoped_carriers_of_each_sign_per_cm3": {"600 K": 4100000000000000.0, "900 K": 3.2e+17}, "fermi_level_above_the_conduction_band_bottom_eV": {"300 K": [-0.14, -0.08, -0.02, 0.06], "600 K": [-0.35, -0.24, -0.12, 0.02], "900 K": [-0.58, -0.41, -0.23, -0.04]}, "conductivity_mass_in_electron_masses": {"300 K": [1.3, 1.3, 1.3, 1.6], "600 K": [1.9, 1.9, 1.9, 2.1], "900 K": [2.5, 2.5, 2.6, 2.8]}, "seebeck_mass_in_electron_masses": {"300 K": [5.0, 5.0, 5.1, 5.2], "600 K": [4.4, 4.4, 4.3, 4.0], "900 K": [3.8, 3.8, 3.8, 3.6]}, "highest_power_factor_over_relaxation_time_1e10_W_per_m_K2_s": {"300 K": 33, "600 K": 43, "900 K": 46}, "doping_at_that_power_factor_per_cm3": {"300 K": 7e+20, "600 K": 9e+20, "900 K": 1e+21}, "seebeck_coefficient_at_that_power_factor_microvolt_per_K": {"300 K": -160, "600 K": -190, "900 K": -213}, "gap_of_these_bands_eV": 1.1}, "ground_state": {"method": "r²SCAN+rVV10", "program": "dft", "energy_above_hull_meV_per_atom": 1, "magnetic_order": "none"}, "notes_on_the_results": {"notes": ["The undoped crystal's own electrons and holes change the coefficient by 10 μV/K or more up to 10¹⁸ per cm³ at 900 K, and the second set's often at heavier doping and lower temperature too. Those values hang on the gap, and on giving electrons and holes the same relaxation time. r²SCAN usually makes a gap too narrow. HSE06 gives these bands a gap of 1.46 eV.", "The bands have a gap of 1.10 eV, against a gap of 1.19 eV without spin–orbit coupling.", "Within 0.3 eV of their bottom, the conduction bands have minima at a point near k = (0.5, 0.5, 0.22) (6 valleys), at X (3 valleys, 0.03 eV higher), at X (3 valleys, 0.20 eV higher), at a point near k = (0.28, 0.28, 0) (12 valleys, in one spin–orbit branch, 0.24 eV higher) and further off at other points. Here k is in the reciprocal axes of the conventional cell. Valleys with a barrier of under 15 meV between them count as one. Where the coupling parts the spins, a valley that is named for a point may lie beside it.", "The undoped values hang on the gap, and the coefficient above all on the assumption that electrons and holes have the same relaxation time. At 600 K they hold only for a perfect crystal, since a real one's defects can outnumber so few carriers. At 600 K the coefficient can be tens of μV/K off, since the sums count no state over 18 kT from the Fermi level. At 300 K the gap is too wide for the sums to give them.", "The highest power factor is sought among the dopings of 10¹⁷ to 10²¹ per cm³ that give the coefficient the carriers' own sign, and leave the Fermi level within 0.5 eV of the gap. At 900 K it is still rising at one of those limits."]}, "run_times": {"this_property": ["r²SCAN single point, 2 runs (8 atoms): 8 s (54 k-points) and 11 s (256 k-points) on 4 vCPUs (AMD EPYC).", "r²SCAN single point with band energies, 2 runs (8 atoms, 54 k-points): 11 s (bands at 14 k-points) and 13 s (bands at 19 k-points) on 4 vCPUs (AMD EPYC).", "r²SCAN+SOC single point with band energies, 3 runs (8 atoms, 54 k-points): from 13 s (bands at 44 k-points) to 61 s (bands at 91 k-points) on 16 vCPUs, summing to 90 s.", "r²SCAN+SOC single point with band energies (8 atoms, 54 k-points, bands at 8 k-points): 15 s on 4 vCPUs (AMD EPYC).", "BoltzTraP2, band interpolation and Boltzmann transport (8 atoms, 18 bands, 126 irreducible k-points): 10 s on 4 vCPUs (AMD EPYC).", "BoltzTraP2, band interpolation and search for valleys (8 atoms, 18 bands, 126 irreducible k-points): 8 s on 4 vCPUs (AMD EPYC).", "Together these used 29 vCPU-minutes."]}}